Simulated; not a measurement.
{"step": "Al(CH3)Cl* → Al(CH3)* + Cl*", "face": "Al₃Ta(110)", "about": "Part of a network of reactions for the thermal atomic layer deposition of Al3Ta on itself. The slab was cut from the crystal at rev-vdW-DF2's lattice (a = 3.846, c = 8.550 Å), and is 8.1 Å thick, with its lowest 57% of atoms held and Al outermost. In rev-vdW-DF2 it had the lowest surface energy of 23 endings of 9 low-index faces that aren't polar, each in its smallest cell, at chemical potentials midway between those of the film's equilibria with its two neighbouring solids. In rev-vdW-DF2's tests of this slab with Cl, CO and an adatom, a finer k-mesh than the energies' moved an energy of adsorption by up to 0.01 eV (0.7%), a wider cell (where the site was the same) by 0.01 eV (0.6%), and more held layers by 0.04 eV (2.3%), where the percentages are of those energies' mean size.", "method": "Plane-wave PAW DFT in our DFT code. rev-vdW-DF2 made the structures and vibrations, from starts that learned potentials proposed, and r²SCAN+rVV10, optB88-vdW and RPBE are single points on those structures. optB88-vdW is close kin to rev-vdW-DF2, so their agreement shows little, and RPBE has no dispersion, so it binds large fragments too weakly. A star marks what is adsorbed. Each fragment is alone in its cell on a clean face, where a film that grows is crowded and rough. Energies are electronic, with no zero-point energy unless they say so. The slab is Al66Ta18, with its lowest 48 atoms held, in a cell of 1.40 nm² by 25 Å, with a dipole correction. Its k-mesh is 2×2 shifted for structures and 3×3 for energies, which are extrapolated from a Gaussian smearing of 0.2 eV. Each energy had a search for lower electronic states. rev-vdW-DF2's also tested for a magnet, and the other methods have spin only where it found one. Wavenumbers are with the slab held still, so by the reduced mass the stretch of a bond to one of its atoms is too low, by up to about half where that atom is much the lighter. Reactants and products are each at their lowest found, and apart, from runs that aren't among those timed here. Atoms count as bonded within 1.22 times the sum of their covalent radii plus 0.1 Å, and hollows of different stacking aren't told apart.", "search": "The learned potential PET-MAD began 18 scans and 40 guesses with the bonds half made, and refined the lowest, which it also tried at 24 other places. Another learned potential climbed from 32 copies of the lowest tops. DFT tried 2 of the lowest paths, and a lower one may exist. Moves between sites and conformers are taken to be faster than the step. One calculator jumped between all these structures, which is the likely cause of any warning on its trajectory's energy.", "known_errors": ["Against 15 barriers of small molecules on Ru, Rh, Ir and NiAl, derived from measurements (three are those of functionals that match molecular beams, one of them RPBE), the mean absolute error was 0.41 eV (46% of the mean size) in rev-vdW-DF2, 0.50 (55%) in r²SCAN+rVV10, 0.35 (39%) in optB88-vdW and 0.16 (18%) in RPBE. On average rev-vdW-DF2 put the 7 from the gas 0.56 eV (77%) too low, the 5 splittings on the surface 0.29 eV (31%) too low and the 3 recombinations 0.28 eV (22%) too high. In rev-vdW-DF2, 29 differences between them of over 0.2 eV (0.87 on average) were 58% off, and 86% had the right sign. So rev-vdW-DF2 missed our pass mark (0.2 eV and 25%, with differences under 50% off and 85% right in sign). RPBE met it. Trends between faces are barely tested. No measured case had a halogen, a precursor or a large ligand, or was on Mo or a silicide.", "In all 26 whole reactions that were checked against tabulated enthalpies (of metal halides, carbonyls and RuO₄), all four methods put the way from the gaseous precursor to the film too far uphill, by a mean 1.6 to 1.9 eV a molecule (47% to 57% of the mean size). Their spread doesn't show this error, and how it's shared among the steps is unknown.", "A random 162 steps were searched again on PET-MAD alone, about three times as hard and from another seed. In rev-vdW-DF2 its top was over 0.1 eV lower (about 14% of a typical barrier) in 24, and that much higher in 11. Only 10 of the lower ones were converged saddles that lead to the products, and those were at most 0.5 eV lower.", "As a test of the program alone, VASP made r²SCAN+rVV10 single points on the same structures for 1099 steps of smaller fragments without spin. Its barriers differed from our DFT code's by a mean 0.004 eV (0.6% of their mean size), and by at most 0.03."], "outcome": "The top is a saddle that was converged on DFT's forces, with a negative curvature along its mode. DFT relaxations from its two sides gave the structures before and after it. Those could stop at 0.05 eV/Å, so either may be a shelf and no true minimum.", "top_above_the_reactants_eV": {"rev-vdW-DF2": 0.35, "r²SCAN+rVV10": 0.41, "optB88-vdW": 0.36, "RPBE": 0.33, "range": "0.08 eV, 22% of their mean size (0.06 eV without RPBE)"}, "reaction_energy_eV": {"rev-vdW-DF2": 0.48, "r²SCAN+rVV10": 0.54, "optB88-vdW": 0.48, "RPBE": 0.39, "range": "0.15 eV, 32% of their mean size (0.06 eV without RPBE)", "signs": "agree"}, "rates": {"about": "By transition-state theory, at kT/h over the highest in free energy of the top and the two sides, with no tunnelling, diffusion or count of equivalent paths. Where two fragments meet, a constant is per site, and is to be multiplied by both coverages. The adsorbate's atoms vibrate harmonically on a rigid slab, with imaginary modes and those under 50 cm⁻¹ raised to that, which understates the entropy of what is loosely bound.", "°C": [200, 300, 400], "forward": {"rev-vdW-DF2_zero_point_change_to_the_top_eV": -0.01, "rev-vdW-DF2_prefactor_over_the_top_at_300_°C_per_s": "4.9e+12", "log10_rate_constant_per_s": {"rev-vdW-DF2": [8.5, 9.5, 10.2], "r²SCAN+rVV10": [7.8, 8.9, 9.7], "optB88-vdW": [8.4, 9.4, 10.1], "RPBE": [9.2, 9.9, 10.3], "range": [1.4, 1.0, 0.6], "range_without_RPBE": [0.7, 0.6, 0.5]}}, "backward": {"rev-vdW-DF2_zero_point_change_to_the_top_eV": 0.0, "rev-vdW-DF2_prefactor_over_the_top_at_300_°C_per_s": "1.6e+12", "log10_rate_constant_per_s": {"rev-vdW-DF2": [13.0, 13.1, 13.1], "r²SCAN+rVV10": [13.0, 13.1, 13.1], "optB88-vdW": [13.0, 13.1, 13.1], "RPBE": [12.8, 12.7, 12.7], "range": [0.2, 0.4, 0.4], "range_without_RPBE": [0.0, 0.0, 0.0]}}}, "in_rev-vdW-DF2": {"apart": {"Al(CH3)Cl*": "Al to 4 Al and 1 Ta; Cl to 1 Al", "Al(CH3)*": "Al to 4 Al and 1 Ta", "Cl*": "Cl to 2 Al"}, "along_the_path": {"before": {"eV_against_the_top_on_the_structures_mesh": -0.35, "parting_Al1–Cl6_Å": 2.36, "bonded": "Al to 4 Al and 1 Ta; Cl to 1 Al"}, "top": {"eV_against_the_top_on_the_structures_mesh": 0.0, "parting_Al1–Cl6_Å": 3.23, "bonded": "Al to 4 Al and 1 Ta; Cl to 2 Al"}, "after": {"eV_against_the_top_on_the_structures_mesh": 0.0, "parting_Al1–Cl6_Å": 3.42, "bonded": "Al to 4 Al and 1 Ta; Cl to 2 Al"}}, "at_the_top": {"bonds_to_the_slab_Å": {"Al1–Ta(s)": [2.61], "Al1–Al(s)": [2.87, 2.88, 2.97, 2.98], "Cl6–Al(s)": [2.37, 2.62]}, "own_bonds_Å": {"Al1–C2": 1.96, "C2–H3": 1.1, "C2–H4": 1.1, "C2–H5": 1.1}, "bader_charge_e": -0.57, "bader_charges_e": {"Al1": 0.98, "C2": -0.74, "H3": 0.01, "H4": 0.02, "H5": 0.01, "Cl6": -0.86}, "work_function_eV": {"clean": 4.01, "with_it": 4.13}, "d_band_centre_of_the_bonded_atoms_when_clean_eV": 0.47, "largest_move_of_a_slab_atom_Å": 0.1, "wavenumbers_cm-1": "43i 46 70 77 91 119 131 211 228 627 634 647 1168 1389 1394 2936 3011 3024", "structure_Å": "Al1 0.00 0.00 1.35; C2 -0.36 -0.01 3.28; H3 0.24 0.76 3.79; H4 -0.11 -0.99 3.72; H5 -1.42 0.20 3.46; Cl6 2.53 -1.86 2.11; Ta(s) 0.03 -0.09 -1.26; Al(s) 1.41 -2.29 0.07; Al(s) -1.36 2.14 0.01; Al(s) -1.36 -2.27 0.00; Al(s) 1.42 2.13 0.03; Al(s) 4.12 -2.22 0.06"}}, "notes": ["In rev-vdW-DF2, r²SCAN+rVV10, optB88-vdW, RPBE the top lies below the reactants or the products, so the barrier is only the rise to the higher of those."], "run_times": ["a search for a fragment's poses with the learned potential PET-MAD (90 atoms): 545 s on 16 vCPUs (Intel Xeon).", "a search for a step's saddles with the learned potential PET-MAD (90 atoms): 618 s on 16 vCPUs (AMD EPYC).", "rev-vdW-DF2 search for a saddle and its ends in our DFT code, with the learned potential PET-MAD choosing the steps (90 atoms): 450 s on 16 vCPUs (AMD EPYC).", "rev-vdW-DF2 relaxation of a slab in our DFT code (84 atoms): 35 s on 16 vCPUs (AMD EPYC).", "rev-vdW-DF2 single point on a slab in our DFT code, with a search for lower electronic states, 3 runs (84 to 90 atoms): 18 to 798 s each on 16 vCPUs (AMD EPYC, Intel Xeon).", "r²SCAN+rVV10 single point on a slab in our DFT code, with a search for lower electronic states, 2 runs (84 to 90 atoms): 126 to 144 s each on 16 vCPUs (AMD EPYC).", "optB88-vdW single point on a slab in our DFT code, with a search for lower electronic states, 2 runs (84 to 90 atoms): 29 to 93 s each on 16 vCPUs (AMD EPYC, Intel Xeon).", "RPBE single point on a slab in our DFT code, with a search for lower electronic states, 2 runs (84 to 90 atoms): 28 to 55 s each on 16 vCPUs (AMD EPYC, Intel Xeon).", "searches for saddles and their ends with a learned potential, and not DFT (90 atoms): 27 s on one shared H100.", "rev-vdW-DF2 force constants of an adsorbate by finite differences in our DFT code (90 atoms): 2,017 s on 16 vCPUs (Intel Xeon)."]}